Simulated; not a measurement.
{"formula": "Mg3(PO4)2", "space_group": "P2_1/c", "property": "orbital make-up of the electronic states", "method": {"name": "r²SCAN, with Löwdin's projections of the states", "program": "our DFT code", "known_error": "In our tests on 61 crystals, our DFT code and VASP agreed within 0.05 eV on a centre and 1 point on a share nine times in ten, but another choice of orbitals often changes a share by 10 to 60% of itself, and typically moves a centre by 0.1 eV, or by 0.3 for an early metal's d and 0.7 for a metal's p."}, "notes": ["Our DFT code projects the states on free atoms' orbitals, made orthogonal by Löwdin's method, and our own script averages over energy, so counts and shares are approximate.", "A shell's centre is the mean energy of the middle 80% of its filled states, over all its element's atoms, and its marks are the means around their 10% and 90% points. Its count includes its share of the bonds, so a formally empty shell has one too.", "What a shell has below the lowest energy that is counted, as in the 2s bands of N, O and F, is left out, so its count can be short.", "Energies are from the valence-band top, and states are counted down to −12 eV. A shell may have gaps between its marks, so its centre is a mean and needn't be a level. Weight in a distant band can pull a mark far out, and the centre too.", "The shares of the highest filled and the lowest empty state are means over any states that are degenerate with them. Those within 0.3 eV can differ, since a flatter band nearby can outweigh that state.", "The remaining notes are on the crystal's structure and ground state.", "The gap in r²SCAN is typically 20 to 30% too narrow, by our tests."], "caution": "Some of these results are doubtful; see the notes after them.", "structure": {"cell": {"a": 5.084, "b": 8.209, "c": 8.848, "beta": 120.92}, "sites": [["Mg", "2a", 0, 0, 0], ["Mg", "4e", 0.0118, 0.1435, 0.6076], ["P", "4e", 0.3363, 0.6952, 0.301], ["O", "4e", 0.1823, 0.6355, 0.7394], ["O", "4e", 0.1922, 0.5752, 0.145], ["O", "4e", 0.26, 0.6449, 0.4416], ["O", "4e", 0.3173, 0.1989, 0.1234]], "relaxed_in": "r²SCAN", "starting_structure": "a measured one from the Crystallography Open Database"}, "values": {"filled_shells": {"P 3p": {"electrons_per_atom": 1.0, "centre_eV": -4.7, "lower_mark_eV": -5.5, "upper_mark_eV": -2.5}, "O 2p": {"electrons_per_atom": 5.2, "centre_eV": -2.43, "lower_mark_eV": -5.7, "upper_mark_eV": -0.3}}, "shares_within_0.3_eV_of_the_valence_band_top_percent": {"O 2p": 99, "the rest": 1}, "shares_within_0.3_eV_of_the_conduction_band_bottom_percent": {"O 2p": 2, "the rest": 98}, "shares_of_the_highest_filled_state_percent": {"O 2p": 99, "the rest": 1}, "shares_of_the_lowest_empty_state_percent": {"the rest": 99}}, "ground_state": {"method": "r²SCAN", "program": "our DFT code", "energy_above_hull_meV_per_atom": 0, "magnetic_order": "none"}, "notes_on_the_results": {"notes": ["The rest of the states lies in shells that aren't named, such as most elements' outer s, or in no orbital, as between the atoms. At the conduction-band bottom it is so large that the named shells are a poor description. Most metals' empty p shells aren't projected on, so their neighbours' counts and shares take in part of that weight."]}, "run_times": {"this_property": ["Our DFT code, r²SCAN single point with density of states (26 atoms, 60 k-points, 616-point k-mesh for the density of states): 48 s on 16 vCPUs (AMD EPYC)."]}}